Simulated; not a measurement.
{"formula": "Sr3YbMn2O8", "space_group": "Amm2", "property": "magnetic ground state among collinear orders", "method": {"name": "r²SCAN+U (U = 1.7 eV on Mn)", "program": "dft", "known_error": "On oxides and halides with a U in our tests, it told rightly whether a magnet has a net moment or is an antiferromagnet in 158 of 184, missed measured ordered moments by 0.3 μB on average, and gave an order to 10 of 11 that really have none."}, "notes": ["The moments are spins alone, and a site's is that within a sphere whose radius is about 0.4 of its atom's shortest bond.", "A label such as Mn1 counts that element's sites, in the structure's order.", "The values with spin–orbit coupling rest on a further run, with no atom moved and the spins started along c. All the others leave it out.", "The polarisation is averaged over about 0.1 eV.", "r²SCAN binds trivalent Yb too weakly, by about 0.6 eV for each Yb atom beyond its usual error, and divalent YbCl₂ by 0.4, in our tests against measurement. It also puts Yb's filled 4f levels too high, which narrows the gap of a compound of divalent Yb or closes it."], "caution": "Some of these results are doubtful; see the notes after them.", "values": {"magnetic_order": "ferrimagnetic", "kind_of_order_is_decided_in_this_method": false, "net_moment_μB_per_formula_unit": 6.0, "magnetisation_T": 0.39, "site_moments_μB": {"Yb": -0.66, "Mn1": 2.91, "Mn2": 2.94, "O3": -0.05}, "spin_polarisation_at_fermi_level_percent": 100, "whole_band_gap_of_the_insulating_spin_eV": 2.82, "with_spin_orbit": {"sizes_of_spin_moments_μB": {"Yb": 0.56, "Mn": 2.93}, "net_spin_moment_μB_per_formula_unit": 6.11}, "without_it_on_the_same_k_points": {"sizes_of_spin_moments_μB": {"Yb": 0.67, "Mn": 2.93}, "net_spin_moment_μB_per_formula_unit": 6.0}}, "structure": {"cell": {"a": 5.41, "b": 5.403, "c": 12.16}, "sites": [["Sr", "2a", 0, 0, 0], ["Sr", "2a", 0, 0, 0.289], ["Sr", "2b", 0.5, 0, 0.4973], ["Yb", "2b", 0.5, 0, 0.7779], ["Mn", "2a", 0, 0, 0.6442], ["Mn", "2b", 0.5, 0, 0.1428], ["O", "2a", 0, 0, 0.4877], ["O", "2a", 0, 0, 0.8032], ["O", "2b", 0.5, 0, 0.3004], ["O", "2b", 0.5, 0, 0.9719], ["O", "8f", 0.258, 0.244, 0.6487]], "relaxed_in": "r²SCAN+U (U = 1.7 eV on Mn)", "starting_structure": "a guess, made by putting other elements into another crystal's structure, and relaxing or resizing it with learned potentials"}, "ground_state": {"method": "r²SCAN+U", "program": "dft", "energy_above_hull_meV_per_atom": 33}, "notes_on_the_results": {"notes": ["By their coarse meshes of k-points, the list's energies can be several meV off.", "The magnetic order is undecided, since the states that were compared may fill their orbitals differently. The values are for the one that ends lowest. Spins are opposed in all of the Mn1–Yb pairs at 3.16 Å and in all of the Mn2–Yb pairs at 3.16 Å. The pairs of Mn spins that O bridges at over 140° are Mn–O–Mn at 3.82 Å (175°).", "This is the lowest state found from 17 collinear starts. The list's distances and energies, per Yb or Mn atom, are from rougher runs with fewer k-points, on the structure relaxed from parallel spins. Some spins of a parallel start turned over by themselves, so there is no relaxed parallel state to compare with. The list leaves out further states, from +1.2 up.", "The electrons with a U may settle in several states, and this is the lowest that a search found in this cell. A second search, in the final magnetic order, lowered the energy by 5 meV per atom, so the magnetic orders were ranked with other orbitals, and the ranking is in doubt.", "It is a half-metal, with its gap in the minority spin.", "The crystal comes out as a metal with its U, which suits insulators: a U favours moments, and an order of charges or orbitals that would open a gap can be missed."]}}